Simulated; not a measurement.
{"formula": "Bi3In5O12", "space_group": "Ia-3d", "property": "band gap", "method": {"name": "HSE06, without phonons or spin–orbit coupling, but for the values that name the coupling", "program": "dft", "known_error": "In our tests on 56 compounds of Tl, Pb or Bi, HSE06 without spin–orbit coupling missed the measured gap by 0.5 eV on average, and was usually too wide."}, "notes": ["HSE06's band edges were sought on its k-mesh, at points where the ground state's bands lie at or near their edges, and where its own levels pointed to a narrower gap. So a place that symmetry doesn't fix is usually taken from those bands, and is only rough.", "The change that spin–orbit coupling makes to the gap is from HSE06 made self-consistent with it.", "HSE06's band edges weren't searched for again with the coupling, so its gap with that may really be narrower.", "In our tests on 16 gaps under 4 eV, HSE06 with the coupling was 0.2 eV narrower than measured on average, and it can be 1 eV narrower in an ionic crystal.", "Coordinates of k are in the reciprocal axes of the conventional cell."], "caution": "The crystal's structure or ground state is in some doubt; see the notes after the results.", "structure": {"cell": {"a": 13.242}, "sites": [["Bi", "24c", 0.125, 0, 0.25], ["In", "16a", 0, 0, 0], ["In", "24d", 0.375, 0, 0.25], ["O", "96h", 0.0239, 0.0609, 0.6504]], "relaxed_in": "r²SCAN", "starting_structure": "a calculated one from the Alexandria database"}, "values": {"band_gap_eV": 3.63, "gap_type": "indirect", "valence_top_at": "Γ", "conduction_bottom_at": "near k = (0.46, 0.42, 0.4)", "least_direct_gap_eV": 3.74, "least_direct_gap_at": "near k = (0.52, 0.37, 0.37)", "band_gap_with_spin_orbit_eV": 3.25, "least_direct_gap_with_spin_orbit_eV": 3.37}, "ground_state": {"method": "r²SCAN", "program": "dft", "energy_above_hull_meV_per_atom": 118, "band_gap_eV": 2.87, "band_gap_with_spin_orbit_eV": 2.55, "magnetic_order": "none"}, "notes_on_the_results": {"notes": ["The remaining notes are on the crystal's structure and ground state.", "The ground state's band edges weren't searched for again with spin–orbit coupling, so its gap with that may be too wide."]}, "run_times": {"this_property": ["HSE06 single point with band energies (80 atoms, 2×2×2 k-mesh, bands at 2 k-points): 76 s on 32 vCPUs (AMD EPYC).", "HSE06+SOC single point with band energies (80 atoms, 2×2×2 k-mesh, bands at 2 k-points): 14 min on 32 vCPUs (AMD EPYC).", "Together these used 7.9 vCPU-hours."]}}